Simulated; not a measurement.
{"formula": "In4Sn3Bi2", "space_group": "C2/m", "property": "Mössbauer parameters", "of": {"nucleus": "119Sn"}, "method": {"name": "r²SCAN+rVV10", "program": "dft", "known_error": "In our tests its isomer shifts missed 27 measured ones by 0.12 mm/s on average, and its splittings were typically a quarter off, and too large for tin(II)."}, "notes": ["The parameters are for atoms at rest. Velocities are for the γ ray of 23.87 keV. The splitting has the sign of eQVzz, for the excited level's tabulated quadrupole moment Q of −132 mb (Stone, IAEA, INDC(NDS)-0833, 2021). A site's number counts its element's sites in the structure's order.", "The isomer shift is against CaSnO₃ or SnO₂, from the density at the nucleus by a straight line that is fitted to the measured shifts of 27 sites. How well it ranks similar crystals hasn't been tested.", "Spin–orbit coupling is left out, which can move the gradients at and beside In, Sn and Bi. In our tests it moved some heavy elements' by next to nothing, and Bi's in Bi₂Se₃ by over half."], "structure": {"cell": {"a": 7.116, "b": 5.42, "c": 13.597, "beta": 101.58}, "sites": [["In", "4i", 0.1682, 0, 0.4485], ["In", "4i", 0.4112, 0, 0.0999], ["Sn", "2a", 0, 0, 0], ["Sn", "4i", 0.4942, 0, 0.6571], ["Bi", "4i", 0.1574, 0, 0.7735]], "relaxed_in": "r²SCAN+rVV10", "starting_structure": "a calculated one from the Alexandria database"}, "values": {"sites": {"Sn1": {"isomer_shift_mm_per_s": 2.52, "quadrupole_splitting_mm_per_s": -1.09, "Vzz_1e21_V_per_m2": 12.2, "asymmetry": 0.7, "Vzz_axis": "at 88° to its shortest bond (to In)"}, "Sn2": {"isomer_shift_mm_per_s": 2.63, "quadrupole_splitting_mm_per_s": 0.64, "Vzz_1e21_V_per_m2": -7.67, "asymmetry": 0.21, "Vzz_axis": "at 18° to its shortest bond (to In)"}}, "mean_isomer_shift_mm_per_s": 2.59}, "ground_state": {"method": "r²SCAN+rVV10", "program": "dft", "energy_above_hull_meV_per_atom": 81, "magnetic_order": "none"}, "notes_on_the_results": {"notes": ["By Löwdin's projections, Sn1's valence shell holds 1.47 s and 2.50 p electrons, of which the p orbital along the axis of Vzz holds 0.76 electrons, and the two across it 0.87 each on average; Sn2's valence shell holds 1.54 s and 2.39 p electrons, of which the p orbital along the axis of Vzz holds 0.85 electrons, and the two across it 0.77 each on average. These counts move charge from anions to cations, so they compare only between sites with like neighbours, and to about 0.03 electron. In our tests an imbalance of under 0.2 electron followed the gradient poorly. In a few test crystals an s electron was worth about +3.6 mm/s of shift, and a p electron −0.4."]}, "run_times": {"this_property": ["r²SCAN+rVV10 single point with electric field gradients, 2 runs (9 atoms): 17 s (784 k-points) and 38 s (1,620 k-points) on 16 vCPUs (AMD EPYC).", "r²SCAN+rVV10 single point (9 atoms, 363 k-points): 16 s on 16 vCPUs (AMD EPYC).", "Together these used 19 vCPU-minutes."]}}